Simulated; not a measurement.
{"formula": "K3Na(SeO4)2", "space_group": "P-3m1", "property": "Seebeck coefficient against doping and temperature", "of": {"carriers": "holes"}, "method": {"name": "Boltzmann equation at a constant relaxation time, on r²SCAN's bands with spin–orbit coupling", "program": "The DFT code and BoltzTraP2 26.3.1", "known_error": "In our only tests with gaps over 1 eV in r²SCAN, on three oxides and TiCoSb, whose gaps reach 2.2 eV, it fell short of all 14 measured coefficients, typically by a third."}, "notes": ["BoltzTraP2 interpolated the bands from 46 k-points that symmetry leaves distinct, and misses further points near the edges by about 2 meV.", "Each mass is that of one parabolic band with as many holes and the same conductivity or Seebeck coefficient.", "The values without an axis are for grains of all orientations side by side.", "While one sign of carrier conducts, the coefficient depends on how the relaxation time changes with energy, and not on its length. The second set of values has scattering in proportion to the density of states, which in doped crystals missed measurements by more, nearly always falling short, and sometimes had the wrong sign.", "Doping only moves the Fermi level in the static crystal's bands, which is crude at 10²¹ per cm³. Phonon drag and polarons are left out, and whether the crystal can be so doped or so heated isn't calculated.", "The remaining notes are on the crystal's structure and ground state.", "A measured crystal that otherwise matches it is reported with a distortion to a lower symmetry, which the calculated one lacks.", "The gap in r²SCAN is typically 20 to 30% too narrow, by our tests."], "caution": "Some of these results are doubtful; see the notes after them.", "structure": {"cell": {"a": 5.84, "c": 7.478}, "sites": [["K", "1a", 0, 0, 0], ["K", "2d", "1/3", "2/3", 0.3373], ["Na", "1b", 0, 0, 0.5], ["Se", "2d", "1/3", "2/3", 0.778], ["O", "2d", "1/3", "2/3", 0.9956], ["O", "6i", 0.181, 0.819, 0.698]], "relaxed_in": "r²SCAN", "starting_structure": "a calculated one from the Materials Project"}, "values": {"net_doping_per_cm3": [1e+18, 1e+19, 1e+20, 1e+21], "seebeck_coefficient_microvolt_per_K": {"300 K": [818, 620, 422, 224], "600 K": [875, 677, 479, 280], "900 K": [903, 704, 506, 307]}, "seebeck_coefficient_with_scattering_by_density_of_states_microvolt_per_K": {"300 K": [802, 604, 406, 209], "600 K": [864, 666, 467, 269], "900 K": [897, 699, 500, 302]}, "seebeck_coefficient_by_axis_microvolt_per_K": {"a": {"300 K": [820, 621, 423, 226], "600 K": [880, 682, 483, 285], "900 K": [908, 710, 512, 313]}, "c": {"300 K": [815, 616, 418, 219], "600 K": [862, 664, 465, 266], "900 K": [886, 687, 489, 290]}}, "conductivity_over_relaxation_time_1e18_per_ohm_m_s": {"300 K": [0.0035, 0.035, 0.35, 3.3], "600 K": [0.0025, 0.025, 0.25, 2.4], "900 K": [0.0019, 0.019, 0.19, 1.9]}, "conductivity_over_relaxation_time_by_axis_1e18_per_ohm_m_s": {"a": {"300 K": [0.0038, 0.038, 0.38, 3.6], "600 K": [0.0028, 0.028, 0.28, 2.7], "900 K": [0.0022, 0.022, 0.22, 2.1]}, "c": {"300 K": [0.003, 0.03, 0.29, 2.8], "600 K": [0.0019, 0.019, 0.19, 1.9], "900 K": [0.0014, 0.014, 0.14, 1.4]}}, "fermi_level_below_the_valence_band_top_eV": {"300 K": [-0.2, -0.14, -0.08, -0.02], "600 K": [-0.44, -0.32, -0.2, -0.08], "900 K": [-0.7, -0.52, -0.34, -0.16]}, "conductivity_mass_in_electron_masses": {"300 K": [8.0, 8.0, 8.0, 8.5], "600 K": [11, 11, 11, 12], "900 K": [15, 15, 15, 15]}, "seebeck_mass_in_electron_masses": {"300 K": [12, 12, 12, 12], "600 K": [9.6, 9.6, 9.6, 9.4], "900 K": [7.9, 7.9, 7.9, 7.8]}, "highest_power_factor_over_relaxation_time_1e10_W_per_m_K2_s": {"300 K": 17, "600 K": 19, "900 K": 18}, "doping_at_that_power_factor_per_cm3": {"300 K": 1e+21, "600 K": 1e+21, "900 K": 1e+21}, "seebeck_coefficient_at_that_power_factor_microvolt_per_K": {"300 K": 224, "600 K": 280, "900 K": 307}, "gap_of_these_bands_eV": 4.7}, "ground_state": {"method": "r²SCAN", "program": "dft", "energy_above_hull_meV_per_atom": 0, "magnetic_order": "none"}, "notes_on_the_results": {"notes": ["The holes are so heavy that they may hop rather than move in bands, which the calculation assumes.", "The bands have a gap of 4.70 eV, against a gap of 4.70 eV without spin–orbit coupling.", "Within 0.3 eV of their top, the valence bands have maxima at Γ (one valley), at A (one valley, shared by 2 bands, 0.02 eV lower), at A (one valley, 0.10 eV lower), at Γ (one valley, shared by 2 bands, 0.12 eV lower) and further off at other points. Valleys with a barrier of under 15 meV between them count as one.", "The highest power factor is sought among the dopings of 10¹⁷ to 10²¹ per cm³ that give the coefficient the carriers' own sign, and leave the Fermi level within 0.5 eV of the gap. At 300, 600 and 900 K it is still rising at one of those limits."]}, "run_times": {"this_property": ["r²SCAN+SOC single point with band energies, 2 runs (14 atoms, 48 k-points): 11 s (bands at 31 k-points) and 16 s (bands at 43 k-points) on 16 vCPUs (AMD EPYC).", "BoltzTraP2, band interpolation and Boltzmann transport (14 atoms, 11 bands, 46 irreducible k-points): 4 s on 4 vCPUs (AMD EPYC).", "BoltzTraP2, band interpolation and search for valleys (14 atoms, 11 bands, 46 irreducible k-points): 2 s on 4 vCPUs (AMD EPYC).", "Together these used 7.6 vCPU-minutes."]}}